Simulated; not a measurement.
{"formula": "InGaAs2", "space_group": "I-42d", "property": "point defect", "of": {"defect": "As on In's site"}, "method": {"name": "r²SCAN+rVV10 supercell at one k-point, searched from several starting structures in PBEsol, corrected for its size, and set against HSE06's band edges", "program": "VASP 6.6.1, with our DFT code for the band edges and the permittivity, and pydefect 0.10.1 for the correction", "known_error": "This sort of defect wasn't checked systematically, but donors' levels deeper than 0.1 eV were 0.4 eV from measured ones on average, and anion vacancies' 0.6 eV; formation energies were 0.5 eV off for Schottky and Frenkel pairs, nearly all in halides, and a like calculation of neutral oxygen vacancies was 0.8 eV off."}, "notes": ["Only the nearest neighbours are listed, so longer bonds may be left out."], "caution": "Some of these results are doubtful; see the notes after them.", "values": {"host_band_gap_eV": 0.86, "stable_charges": [2, 1, 0], "transition_levels": [{"charges": "+2/+1", "above_valence_band_eV": 0.16, "below_conduction_band_eV": 0.7}, {"charges": "+1/0", "above_valence_band_eV": 0.55, "below_conduction_band_eV": 0.31}], "formation_energy_with_fermi_level_at_valence_band_top_eV": {"+2": 0.69, "+1": 0.84, "0": 1.39, "-1": 2.9}, "formation_energy_with_fermi_level_in_mid_gap_eV": 1.27, "growth_for_these_energies": {"favours_the_defect": "most", "chemical_potentials_from_elements_at_0_K_eV": {"As": 0.0, "In": -0.72}, "in_equilibrium_with": ["the phases into which the crystal would decompose, in its place", "elemental As", "solid GaAs from the Materials Project"]}, "opposite_growth": {"chemical_potentials_from_elements_at_0_K_eV": {"As": -0.72, "In": 0.0}, "in_equilibrium_with": ["the phases into which the crystal would decompose, in its place", "elemental In", "solid GaAs from the Materials Project"], "adds_to_formation_energy_eV": 1.44}, "unpaired_electrons": {"+2": 0, "+1": 1, "0": 0}, "capture_of_a_carrier": {"charge_before": 0, "captures": "hole", "zero_phonon_line_eV": 0.55, "relaxation_energy_eV": 0.12, "mean_phonon_energy_meV": 23, "huang_rhys_factor": 5.3, "classical_barrier_to_nonradiative_capture_eV": 0.38, "emission_peak_if_radiative_eV": 0.43, "emission_width_at_300_K_eV": 0.19}}, "structure": {"cell": {"a": 5.875, "c": 11.654}, "sites": [["In", "4a", 0, 0, 0], ["Ga", "4b", 0, 0, 0.5], ["As", "8d", 0.2757, 0.25, 0.125]], "relaxed_in": "r²SCAN+rVV10", "starting_structure": "a calculated one from the Alexandria database"}, "ground_state": {"method": "r²SCAN+rVV10", "program": "our DFT code", "energy_above_hull_meV_per_atom": 8, "magnetic_order": "none"}, "notes_on_the_results": {"notes": ["Charges from +2 to −4 were calculated, in a supercell of 48 atoms whose images lie 11.0 Å apart. There, at one mean-value k-point, away from Γ, VASP relaxed 23 defect structures with PBEsol, and then, with r²SCAN+rVV10, the best at each charge that the defect held. A relaxation stops, often at its first step in the second functional, once it is predicted to gain under 4 meV more in the first or 8 meV in the second, and that gain is counted. One that runs out of steps may have up to 50 meV left. The size correction (after Kumagai and Oba) uses a static permittivity of 13.8 to 13.9 by axis, from our DFT code's perturbation theory with r²SCAN. That functional gives this crystal a direct gap of only 0.53 eV, so the permittivity is a rough one, from a coarse k-mesh that avoids the points of high symmetry.", "Aligned by the mean electrostatic potential, HSE06's valence-band top lies 0.15 eV below r²SCAN+rVV10's, and its conduction-band bottom 0.21 eV above r²SCAN+rVV10's, whose gap is 0.50 eV with the supercell's settings. Unless it is said below, a deep level stays put while those edges move, so its depth changes by that edge's shift.", "At a charge of +2, it has 4 As at 2.50 Å, where In had 4 As at 2.63 Å. At a charge of +1, with one unpaired electron and 74% of the atoms' spin on five As, it has 4 As at 2.54 to 2.58 Å, where In had 4 As at 2.63 Å. At a charge of 0, it has 4 As at 2.59 to 2.66 Å, where In had 4 As at 2.63 Å.", "These energies put the crystal 8 meV per atom above its competing phases of other formulas, which is within the functional's error, so it is taken as level with them, which narrows the chemical potentials' range or fixes them.", "At a charge of 0 the defect can capture a hole from the valence-band top, which frees 0.55 eV. The atoms then move, by 2.2 amu^½ Å in mass-weighted distance, and give 0.12 eV to phonons, so the emission peaks at 0.43 eV. Of that relaxation, 0.03 eV is the correction for the cell's size, mostly for the ions' polarisation beyond it. The motion and its forces are only those within the cell. By the forces that set off that motion, the phonons' mean energy is 23 meV, and so the Huang–Rhys factor is 5.3. That makes the band 0.12 eV wide at half its height in the cold, and 0.19 eV at 300 K. The two states' parabolas cross 0.38 eV up, which is the classical barrier to capture without light. Any error in HSE06's gap passes into these energies. Stiff modes rule the phonons' mean energy, so the Huang–Rhys factor is a lower bound. In our tests in GaN, this method's emission peaks were 0.15 to 0.9 eV too low.", "That near the valence-band top, and at so high a charge, (+2/+1) may not lie in the gap at all, given the error of the correction for the cell's size. Not every starting structure settled in the search for a distortion that traps an electron at a charge of +2, so a lower state at a charge of +1 may have been missed.", "With the Fermi level at the valence-band top, the formation energy is 4.46 eV at a charge of −2, 6.54 eV at −3 and 8.54 eV at −4. By these runs those charges are never stable, and in a larger cell the defect may not keep them.", "The remaining notes are on the crystal's structure and ground state.", "Only estimates put some other structures of this formula higher, so one may still be lower. They rest partly on a stored DFT result in our DFT code's r²SCAN, shifted by a fit to the scale of our DFT code's r²SCAN+rVV10, and partly on a structure that a learned potential relaxed, and DFT didn't.", "At its size, the gap in r²SCAN+rVV10 is typically 20 to 40% too narrow, by our tests, and can be under half the real one."]}, "run_times": {"this_property": ["Our DFT code, r²SCAN single point, 2 runs (8 atoms): 7 s (75 k-points) and 13 s (200 k-points) on 4 vCPUs (AMD EPYC).", "Our DFT code, r²SCAN single point with band energies, 3 runs (8 atoms): from 10 s (5×5×5 k-mesh, bands at 4 k-points) to 21 s (147 k-points, bands at 70 k-points) on 4 vCPUs (AMD EPYC), summing to 42 s.", "Our DFT code, HSE06 single point (8 atoms, 75 k-points): 31 s on 16 vCPUs (AMD EPYC).", "Our DFT code, r²SCAN DFPT permittivity and Born charges with their ground state (8 atoms, 75 k-points): 9.6 min on 4 vCPUs (AMD EPYC).", "Our DFT code, r²SCAN DFPT Γ-point phonons with their ground state (8 atoms, 75 k-points): 8.4 min on 16 vCPUs (AMD EPYC).", "pydefect, finite-size charge corrections, 27 runs: 2 to 3 s each on 4 vCPUs (AMD EPYC), summing to 59 s.", "Its runs, timed or not, include those on the perfect crystal, and any on an element, but not those behind its hull of competing phases."]}}